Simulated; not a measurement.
{"formula": "Ca2MgS3", "space_group": "P-3m1", "property": "spin–orbit splittings at the band edges", "method": {"name": "r²SCAN with spin–orbit coupling", "program": "dft", "known_error": "In our tests on 11 semiconductors with no atom heavier than tellurium, r²SCAN's split-off energies were typically 5% under the measured ones (in Carrier and Wei, arXiv:cond-mat/0403409), while its gaps are usually too narrow, and its spin splittings have had only one test against measurement (Sakano et al., arXiv:1205.3005)."}, "notes": ["The bands, and so the gap, were made self-consistent with spin–orbit coupling, with no atom moved.", "The crystal has an inversion, which with time reversal keeps every level twofold, so no band's spins are split.", "The remaining notes are on the crystal's structure and ground state.", "The gap in r²SCAN is typically 20 to 30% too narrow, by our tests."], "values": {"r²SCAN_gap_without_the_coupling_eV": 2.97, "r²SCAN_gap_with_the_coupling_eV": 2.96, "valence_top_at": "Γ", "conduction_bottom_at": "M", "valence_split_off_energy_eV": 0.09, "valence_spin_splitting_meV": 0, "valence_spin_splitting_coefficient_α_eV_Å": 0, "conduction_spin_splitting_meV": 0, "conduction_spin_splitting_coefficient_α_eV_Å": 0}, "structure": {"cell": {"a": 3.913, "c": 9.589}, "sites": [["Ca", "2d", "1/3", "2/3", 0.3252], ["Mg", "1a", 0, 0, 0], ["S", "1b", 0, 0, 0.5], ["S", "2d", "1/3", "2/3", 0.8507]], "relaxed_in": "r²SCAN", "starting_structure": "a calculated one from the Open Quantum Materials Database"}, "ground_state": {"method": "r²SCAN", "program": "dft", "energy_above_hull_meV_per_atom": 26, "magnetic_order": "none"}, "notes_on_the_results": {"notes": ["Without the coupling, the valence edge at Γ has three levels within 98 meV. With it, the second pair of levels there lies 81 meV lower than the first, and the third 153 meV lower. That fits one threefold level which the crystal field has split, with a split-off energy of 90 meV, though the levels' orbitals weren't examined.", "Without the coupling, the conduction edge isn't a threefold level that lies clear of the other bands, so it gets no split-off energy."]}, "run_times": {"this_property": ["r²SCAN+SOC single point with band energies (6 atoms, 72 k-points, with a search for the band edges over many further k-points): 6 s on 16 vCPUs (AMD EPYC)."]}}